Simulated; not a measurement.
{"formula": "AgCoTeO6", "space_group": "Cc", "property": "Bader charges", "method": {"name": "r²SCAN+U (U = 2.3 eV on Co), with Bader's analysis of the density", "program": "our DFT code", "known_error": "In our tests on over 100 crystals, our DFT code's and VASP's mean charges of an element differed by 0.01 e in the median, and by about 0.3 e at most, in perchlorates, where our DFT code's match a calculation with all the electrons."}, "notes": ["A Bader charge is not an oxidation state: in a salt it's usually smaller, and in an alloy it also counts how the atoms share the space.", "Our own script averages the atoms' charges, and gives any maximum of the density on a bond between two like atoms of a non-metal or metalloid to those atoms.", "The values leave out spin–orbit coupling.", "The remaining notes are on the crystal's structure and ground state.", "r²SCAN+U can choose the wrong magnetic order, or give one to a crystal that really has none.", "With a U, an order of the d orbitals can distort a crystal far more than it really does."], "caution": "The crystal's structure or ground state is in some doubt; see the notes after the results.", "structure": {"cell": {"a": 4.976, "b": 8.765, "c": 9.585, "beta": 93.01}, "sites": [["Ag", "4a", 0, 0.0004, 0], ["Co", "4a", 0.0009, 0.3586, 0.2502], ["Te", "4a", 0.0005, 0.3043, 0.7495], ["O", "4a", 0.1445, 0.4757, 0.8567], ["O", "4a", 0.1844, 0.2194, 0.3566], ["O", "4a", 0.199, 0.1578, 0.8647], ["O", "4a", 0.3015, 0.3449, 0.1366], ["O", "4a", 0.3134, 0.2771, 0.641], ["O", "4a", 0.3555, 0.025, 0.142]], "relaxed_in": "r²SCAN+U (U = 2.3 eV on Co)", "starting_structure": "a calculated one from the Alexandria database"}, "values": {"mean_charges_e": {"Ag": 1.18, "Co": 1.68, "Te": 3.38, "O": -1.04}, "mean_basin_volumes_Å3": {"Ag": 15.1, "Co": 6.7, "Te": 8.8, "O": 12.3}}, "ground_state": {"method": "r²SCAN+U", "program": "our DFT code", "energy_above_hull_meV_per_atom": 58, "magnetic_order": "antiferromagnetic"}, "notes_on_the_results": {"notes": ["The remaining notes are on the crystal's structure and ground state.", "The crystal's structure is within 0.1 Å of space group C2/c.", "The crystal's relaxation began in space group P-31c with 18 atoms in the primitive cell, and didn't keep that symmetry.", "Against the structure on which the magnetic orders were first compared, the lowest one's relaxation strains the crystal by up to 2.9% and shifts atoms by up to 0.34 Å.", "The crystal has moments on Ag, which has no U, and in our tests on such compounds the gap in r²SCAN+U was typically a third of HSE06's."]}, "run_times": {"this_property": ["Our DFT code, r²SCAN+U single point with Bader charges (72 atoms, 56 k-points, spin-polarised): 36 min on 16 vCPUs (AMD EPYC)."]}}